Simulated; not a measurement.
{"series": "Wet etching by peracetic acid, as an oxidant, with 3 further water molecules: SiH₂(OH) bound to a dopant", "what_changes": "the group that leaves", "about": "These values are gathered from the members' own records, and the series may have further members that aren't given here. A pair of members is compared in the methods that have both. The methods disagree on it if two put it in opposite orders, each by more than any stated margin, and it's otherwise too close to tell if one is within that margin. Signs are counted likewise. A percentage is null where the mean size is within the margin. Agreement between methods doesn't show that they're right.", "quantities": [{"quantity": "the free-energy barrier at 25 °C, in kJ/mol, as the largest rise from the separate reactants, their complex or an intermediate", "methods_and_checks": ["Each cluster is a free molecule, whose name gives the bond that breaks after a dash, or as atoms 1 and 2 of its SMILES, and one step's rate isn't a film's etch rate. The functionals' values are def2-TZVPD single points by PySCF 2.15.1, in SMD water unless another continuum is named, on B3LYP-D4's structures, which a learned potential proposed, and with B3LYP-D4's vibrations. Any CCSD(T) is Psi4 1.11's DLPNO, with MP2's correction to the basis limit and ωB97M-V's solvation. The separate reactants are the cluster alone, and the etchant with its waters, each at 1 mol/L but for water, which is pure. Every method's barrier is along the path whose top is the lowest found by ωB97M-V, though it may start from a minimum beside that path, and every method's highest free energy is on that same path, which needn't be the lowest by the other methods. These calculations missed their check against measurements. ωB97M-V's barriers are 13 kJ/mol (17%) off on average for molecules in water, and order 49 of 53 clearly different pairs rightly, but its differences are about as far off as the measured ones are large. Against films' etch rates it's 27 kJ/mol (30%) off for Si, Ge and their compounds, and 44 (54%) too low for metals' oxides. It orders only 24 of 35 clear pairs of films rightly, and wrongly makes nitride faster than silica in dilute HF, and Ge slower than Si in H₂O₂.", "In our oxidations by peroxides, ωB97M-V is on average 14 kJ/mol (about 12% of the barrier) above CCSD(T) at 100 highest saddles whose O–O is over 1.7 Å, by up to 49, but on average level with it at 292 shorter ones. So a barrier with a long O–O is probably too high, and its choice between two mechanisms with unlike O–O lengths is unreliable.", "The products' complex is the lowest oxidised form that was found, which may lie further steps beyond the last saddle."], "members": [{"member": "SiH₂(OH)–SiH₃", "note": "Oxidation in several steps.", "ωB97M-V": 84.6, "PBE0-D3(BJ)": 74.0, "r²SCAN-D4": 54.1, "LC-ωPBE-D3(BJ)": 101.8, "ωB97M-V in C-PCM": 91.7}, {"member": "SiH₂(OH)–BH₃⁻", "note": "Oxidation in one step.", "ωB97M-V": 106.9, "PBE0-D3(BJ)": 88.9, "r²SCAN-D4": 52.6, "LC-ωPBE-D3(BJ)": 130.2, "ωB97M-V in C-PCM": 103.4}, {"member": "SiH₂(OH)–PH₂", "note": "Oxidation in several steps. Its record lists a doubt.", "ωB97M-V": 93.5, "PBE0-D3(BJ)": 74.1, "r²SCAN-D4": 46.6, "LC-ωPBE-D3(BJ)": 110.4, "ωB97M-V in C-PCM": 92.1}, {"member": "SiH₂(OH)–AsH₂", "note": "Oxidation in several steps. Its record lists a doubt.", "ωB97M-V": 93.5, "PBE0-D3(BJ)": 73.3, "r²SCAN-D4": 46.6, "LC-ωPBE-D3(BJ)": 110.7, "ωB97M-V in C-PCM": 98.3}, {"member": "SiH₂(OH)–SbH₂", "note": "Oxidation in several steps.", "ωB97M-V": 86.2, "PBE0-D3(BJ)": 74.2, "LC-ωPBE-D3(BJ)": 95.9, "ωB97M-V in C-PCM": 94.8}]}, {"quantity": "the path's highest free energy above the separate reactants at 25 °C, in kJ/mol", "methods_and_checks": ["Each cluster is a free molecule, whose name gives the bond that breaks after a dash, or as atoms 1 and 2 of its SMILES, and one step's rate isn't a film's etch rate. The functionals' values are def2-TZVPD single points by PySCF 2.15.1, in SMD water unless another continuum is named, on B3LYP-D4's structures, which a learned potential proposed, and with B3LYP-D4's vibrations. Any CCSD(T) is Psi4 1.11's DLPNO, with MP2's correction to the basis limit and ωB97M-V's solvation. The separate reactants are the cluster alone, and the etchant with its waters, each at 1 mol/L but for water, which is pure. Every method's barrier is along the path whose top is the lowest found by ωB97M-V, though it may start from a minimum beside that path, and every method's highest free energy is on that same path, which needn't be the lowest by the other methods. These calculations missed their check against measurements. ωB97M-V's barriers are 13 kJ/mol (17%) off on average for molecules in water, and order 49 of 53 clearly different pairs rightly, but its differences are about as far off as the measured ones are large. Against films' etch rates it's 27 kJ/mol (30%) off for Si, Ge and their compounds, and 44 (54%) too low for metals' oxides. It orders only 24 of 35 clear pairs of films rightly, and wrongly makes nitride faster than silica in dilute HF, and Ge slower than Si in H₂O₂.", "In our oxidations by peroxides, ωB97M-V is on average 14 kJ/mol (about 12% of the barrier) above CCSD(T) at 100 highest saddles whose O–O is over 1.7 Å, by up to 49, but on average level with it at 292 shorter ones. So a barrier with a long O–O is probably too high, and its choice between two mechanisms with unlike O–O lengths is unreliable.", "The products' complex is the lowest oxidised form that was found, which may lie further steps beyond the last saddle."], "members": [{"member": "SiH₂(OH)–SiH₃", "ωB97M-V": 84.6, "PBE0-D3(BJ)": 74.0, "r²SCAN-D4": 54.1, "LC-ωPBE-D3(BJ)": 101.8, "ωB97M-V in C-PCM": 91.7}, {"member": "SiH₂(OH)–BH₃⁻", "ωB97M-V": 106.9, "PBE0-D3(BJ)": 88.9, "r²SCAN-D4": 52.6, "LC-ωPBE-D3(BJ)": 130.2, "ωB97M-V in C-PCM": 103.4}, {"member": "SiH₂(OH)–PH₂", "ωB97M-V": 93.5, "PBE0-D3(BJ)": 74.1, "r²SCAN-D4": 46.4, "LC-ωPBE-D3(BJ)": 110.4, "ωB97M-V in C-PCM": 92.1}, {"member": "SiH₂(OH)–AsH₂", "ωB97M-V": 93.5, "PBE0-D3(BJ)": 73.3, "r²SCAN-D4": 46.6, "LC-ωPBE-D3(BJ)": 110.7, "ωB97M-V in C-PCM": 98.3}, {"member": "SiH₂(OH)–SbH₂", "ωB97M-V": 86.2, "PBE0-D3(BJ)": 74.2, "LC-ωPBE-D3(BJ)": 95.9, "ωB97M-V in C-PCM": 94.8}]}, {"quantity": "the free energy of the whole reaction with the neutral reagent, between separate molecules with no explicit water at 25 °C, in kJ/mol", "methods_and_checks": ["Each cluster is a free molecule, whose name gives the bond that breaks after a dash, or as atoms 1 and 2 of its SMILES, and one step's rate isn't a film's etch rate. The functionals' values are def2-TZVPD single points by PySCF 2.15.1, in SMD water unless another continuum is named, on B3LYP-D4's structures, which a learned potential proposed, and with B3LYP-D4's vibrations. Any CCSD(T) is Psi4 1.11's DLPNO, with MP2's correction to the basis limit and ωB97M-V's solvation. The separate reactants are the cluster alone, and the etchant with its waters, each at 1 mol/L but for water, which is pure.", "Against eight measured equilibria, ωB97M-V's net reactions are 28 kJ/mol (109%) too favourable for the four in which HF replaces a borate's OH, and 6 (47%) off on average for the rest."], "members": [{"member": "SiH₂(OH)–SiH₃", "ωB97M-V": -540.4, "PBE0-D3(BJ)": -511.4, "r²SCAN-D4": -519.3, "LC-ωPBE-D3(BJ)": -529.2, "CCSD(T)": -547.4, "ωB97M-V in C-PCM": -540.6}, {"member": "SiH₂(OH)–BH₃⁻", "ωB97M-V": -480.7, "PBE0-D3(BJ)": -458.5, "r²SCAN-D4": -462.4, "LC-ωPBE-D3(BJ)": -473.3, "CCSD(T)": -489.8, "ωB97M-V in C-PCM": -477.0}, {"member": "SiH₂(OH)–PH₂", "ωB97M-V": -402.3, "PBE0-D3(BJ)": -377.8, "r²SCAN-D4": -377.5, "LC-ωPBE-D3(BJ)": -394.1, "CCSD(T)": -405.0, "ωB97M-V in C-PCM": -403.8}, {"member": "SiH₂(OH)–AsH₂", "ωB97M-V": -391.7, "PBE0-D3(BJ)": -367.6, "r²SCAN-D4": -368.8, "LC-ωPBE-D3(BJ)": -383.8, "CCSD(T)": -393.3, "ωB97M-V in C-PCM": -382.7}, {"member": "SiH₂(OH)–SbH₂", "ωB97M-V": -427.7, "PBE0-D3(BJ)": -402.0, "r²SCAN-D4": -408.2, "LC-ωPBE-D3(BJ)": -421.5, "CCSD(T)": -433.3, "ωB97M-V in C-PCM": -416.6}], "agreement": {"margin": 4.0, "all methods": {"on_each_member's_sign": {"agree": 5, "disagree": 0}, "on_each_pair's_order": {"agree": 10, "disagree": 0}}, "PBE0-D3(BJ) against ωB97M-V": {"on_each_member's_sign": {"agree": 5, "disagree": 0}, "on_each_pair's_order": {"agree": 10, "disagree": 0}, "mean_difference": 25.1, "mean_absolute_difference_as_percent_of_the_mean_size": 5.6, "mean_absolute_difference_in_changes_between_members_as_percent_of_their_mean_size": 4.0}, "r²SCAN-D4 against ωB97M-V": {"on_each_member's_sign": {"agree": 5, "disagree": 0}, "on_each_pair's_order": {"agree": 10, "disagree": 0}, "mean_difference": 21.3, "mean_absolute_difference_as_percent_of_the_mean_size": 4.8, "mean_absolute_difference_in_changes_between_members_as_percent_of_their_mean_size": 4.4}, "LC-ωPBE-D3(BJ) against ωB97M-V": {"on_each_member's_sign": {"agree": 5, "disagree": 0}, "on_each_pair's_order": {"agree": 10, "disagree": 0}, "mean_difference": 8.18, "mean_absolute_difference_as_percent_of_the_mean_size": 1.8, "mean_absolute_difference_in_changes_between_members_as_percent_of_their_mean_size": 2.9}, "CCSD(T) against ωB97M-V": {"on_each_member's_sign": {"agree": 5, "disagree": 0}, "on_each_pair's_order": {"agree": 10, "disagree": 0}, "mean_difference": -5.2, "mean_absolute_difference_as_percent_of_the_mean_size": 1.2, "mean_absolute_difference_in_changes_between_members_as_percent_of_their_mean_size": 5.1}, "ωB97M-V in C-PCM against ωB97M-V": {"on_each_member's_sign": {"agree": 5, "disagree": 0}, "on_each_pair's_order": {"agree": 10, "disagree": 0}, "mean_difference": 4.42, "mean_absolute_difference_as_percent_of_the_mean_size": 1.1, "mean_absolute_difference_in_changes_between_members_as_percent_of_their_mean_size": 9.2}}}]}